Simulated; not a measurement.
{"step": "HfI4* + H* → HfI3* + HI*", "face": "HfN(100)", "about": "Part of a network of reactions for the thermal atomic layer deposition of HfN on itself. The slab was cut from the crystal at rev-vdW-DF2's lattice (a = 4.529 Å), and is 6.9 Å thick, with its lowest 50% of atoms held and Hf and N outermost. In rev-vdW-DF2 it had the lowest surface energy of 6 endings with the film's own formula, of 6 low-index faces that aren't polar, each in its smallest cell. In rev-vdW-DF2's tests of this slab with Cl, CO and an adatom, a finer k-mesh than the energies' moved an energy of adsorption by up to 0.02 eV (1.1%), a wider cell (where the site was the same) by 0.01 eV (0.6%), and more held layers by 0.07 eV (3.0%), where the percentages are of those energies' mean size. Its low work function can bring the program's warning of density in the vacuum, but 7.5 Å more vacuum moved the energies of NH₃, NH₂ and Br by at most 0.001 eV (0.1% of their binding). Vibrations are taken on a rigid slab, so by the reduced mass the stretch of a bond to one of its N, other than H's, can be a quarter or more too low.", "method": "Plane-wave PAW DFT in our DFT code. rev-vdW-DF2 made the structures and vibrations, from starts that learned potentials proposed, and r²SCAN+rVV10, optB88-vdW and RPBE are single points on those structures. optB88-vdW is close kin to rev-vdW-DF2, so their agreement shows little, and RPBE has no dispersion, so it binds large fragments too weakly. A star marks what is adsorbed. Each fragment is alone in its cell on a clean face, where a film that grows is crowded and rough. Energies are electronic, with no zero-point energy unless they say so. The slab is Hf60N60, with its lowest 60 atoms held, in a cell of 1.54 nm² by 27.5 Å, with a dipole correction. Its k-mesh is 2×2 shifted for structures and 3×3 shifted for energies, which are extrapolated from a Gaussian smearing of 0.2 eV. Each energy had a search for lower electronic states. rev-vdW-DF2's also tested for a magnet, and the other methods have spin only where it found one. Wavenumbers are with the slab held still, so by the reduced mass the stretch of a bond to one of its atoms is too low, by up to about half where that atom is much the lighter. Reactants and products are each at their lowest found, and apart, from runs that aren't among those timed here. For a metal complex that any cycle doses, a whole silane, H2, O2, O3 and N2O, that is only among the forms in which it lands from the gas. Atoms count as bonded within 1.22 times the sum of their covalent radii plus 0.1 Å, and hollows of different stacking aren't told apart.", "search": "The learned potential PET-MAD began 18 scans and 40 guesses with the bonds half made, and refined the lowest, which it also tried at 24 other places. Another learned potential climbed from 32 copies of the lowest tops. DFT tried 3 of the lowest paths, and a lower one may exist. Moves between sites and conformers are taken to be faster than the step. One calculator jumped between all these structures, which is the likely cause of any warning on its trajectory's energy.", "known_errors": ["Against 15 barriers of small molecules on Ru, Rh, Ir and NiAl, derived from measurements (three are those of functionals that match molecular beams, one of them RPBE), the mean absolute error was 0.41 eV (46% of the mean size) in rev-vdW-DF2, 0.50 (55%) in r²SCAN+rVV10, 0.35 (39%) in optB88-vdW and 0.16 (18%) in RPBE. On average rev-vdW-DF2 put the 7 from the gas 0.56 eV (77%) too low, the 5 splittings on the surface 0.29 eV (31%) too low and the 3 recombinations 0.28 eV (22%) too high. In rev-vdW-DF2, 29 differences between them of over 0.2 eV (0.87 on average) were 58% off, and 86% had the right sign. So rev-vdW-DF2 missed our pass mark (0.2 eV and 25%, with differences under 50% off and 85% right in sign). RPBE met it. Trends between faces are barely tested. No measured case had a halogen, a precursor or a large ligand, or was on Mo or a silicide.", "In all 26 whole reactions that were checked against tabulated enthalpies (of metal halides, carbonyls and RuO₄), all four methods put the way from the gaseous precursor to the film too far uphill, by a mean 1.6 to 1.9 eV a molecule (47% to 57% of the mean size). Their spread doesn't show this error, and how it's shared among the steps is unknown.", "A random 162 steps were searched again on PET-MAD alone, about three times as hard and from another seed. In rev-vdW-DF2 its top was over 0.1 eV lower (about 14% of a typical barrier) in 24, and that much higher in 11. Only 10 of the lower ones were converged saddles that lead to the products, and those were at most 0.5 eV lower.", "As a test of the program alone, VASP made r²SCAN+rVV10 single points on the same structures for 1099 steps of smaller fragments without spin. Its barriers differed from our DFT code's by a mean 0.004 eV (0.6% of their mean size), and by at most 0.03."], "outcome": "The top is a saddle that was converged on DFT's forces, with a negative curvature along its mode. DFT relaxations from its two sides gave the structures before and after it. Those could stop at 0.05 eV/Å, so either may be a shelf and no true minimum.", "top_above_the_reactants_eV": {"rev-vdW-DF2": 2.67, "r²SCAN+rVV10": 2.96, "optB88-vdW": 2.74, "RPBE": 2.6, "range": "0.36 eV, 13% of their mean size (0.29 eV without RPBE)"}, "rates": {"about": "By transition-state theory, at kT/h over the highest in free energy of the top and the two sides, with no tunnelling, diffusion or count of equivalent paths. Where two fragments meet, a constant is per site, and is to be multiplied by both coverages. The adsorbate's atoms vibrate harmonically on a rigid slab, with imaginary modes and those under 50 cm⁻¹ raised to that, which understates the entropy of what is loosely bound.", "°C": [200, 300, 400], "forward": {"rev-vdW-DF2_zero_point_change_to_the_top_eV": -0.06, "rev-vdW-DF2_prefactor_over_the_top_at_300_°C_per_s": "2.4e+13", "log10_rate_constant_per_s": {"rev-vdW-DF2": [-14.4, -9.5, -6.1], "r²SCAN+rVV10": [-17.6, -12.1, -8.3], "optB88-vdW": [-15.2, -10.2, -6.6], "RPBE": [-13.7, -8.9, -5.5], "range": [3.9, 3.2, 2.8], "range_without_RPBE": [3.2, 2.6, 2.2]}}}, "in_rev-vdW-DF2": {"apart": {"HfI4*": "Hf to 4 Hf and 1 N; I to 1 Hf (×4)", "H*": "H to 1 Hf", "HfI3*": "Hf to 4 Hf and 1 N; I to 1 Hf (×3)"}, "along_the_path": {"before": {"eV_against_the_top_on_the_structures_mesh": -2.7, "parting_Hf1–I3_Å": 2.88, "forming_I3–H6_Å": 6.12, "bonded": "Hf to 4 Hf and 1 N; I to 1 Hf (×4); H to 1 Hf"}, "top": {"eV_against_the_top_on_the_structures_mesh": 0.0, "parting_Hf1–I3_Å": 4.86, "forming_I3–H6_Å": 1.79, "bonded": "Hf to 4 Hf and 1 N; I to 1 Hf (×4)"}, "after": {"eV_against_the_top_on_the_structures_mesh": -0.03, "parting_Hf1–I3_Å": 4.41, "forming_I3–H6_Å": 1.75, "bonded": "Hf to 4 Hf and 1 N; I to 1 Hf (×4)"}}, "at_the_top": {"bonds_to_the_slab_Å": {"Hf1–N(s)": [2.12], "Hf1–Hf(s)": [3.08, 3.15, 3.17, 3.21], "I2–Hf(s)": [2.99], "I3–Hf(s)": [2.97], "I4–Hf(s)": [3.01], "I5–Hf(s)": [2.96]}, "own_bonds_Å": {"Hf1–I2": 2.84, "Hf1–I4": 2.84, "Hf1–I5": 2.96, "I3–H6": 1.79}, "bader_charge_e": -0.9, "bader_charges_e": {"Hf1": 1.25, "I2": -0.61, "I3": -0.15, "I4": -0.61, "I5": -0.62, "H6": -0.16}, "work_function_eV": {"clean": 2.87, "with_it": 3.65}, "d_band_centre_of_the_bonded_atoms_when_clean_eV": 1.44, "largest_move_of_a_slab_atom_Å": 0.15, "wavenumbers_cm-1": "84i 27 31 37 46 56 62 68 79 83 86 114 117 149 161 168 338 1067", "structure_Å": "Hf1 0.00 0.00 2.14; I2 2.30 -1.48 2.94; I3 -0.46 -4.78 2.86; I4 -2.44 1.20 2.95; I5 1.43 2.47 2.93; H6 -0.07 -6.53 2.84; Hf(s) -1.95 1.27 -0.02; Hf(s) -1.15 -1.90 0.00; Hf(s) 2.02 -1.10 -0.02; Hf(s) 1.22 2.07 0.01; N(s) 0.04 0.09 0.01; Hf(s) -0.35 -4.96 -0.09"}}, "notes": ["HI* has no energy, as it relaxed to H* + I*.", "Whatever has over nine atoms other than H, or touched its own image, is in a wider cell than the rest. Each energy is taken against its own cell's clean slab."], "doubts": ["Some of these results are doubtful; see the notes after them."], "notes_on_the_results": {"doubts": ["No minimum was found for HI on this face, so the barrier leaves out the products. With HI as a gas they lie 3.47 eV above the reactants in rev-vdW-DF2, and 0.80 eV above this top, so freeing it takes at least that much more."]}, "run_times": ["a search for a fragment's poses with the learned potential PET-MAD (125 atoms): 1,343 s on 16 vCPUs (Intel Xeon).", "a search for a step's saddles with the learned potential PET-MAD (126 atoms): 1,009 s on 16 vCPUs (Intel Xeon).", "rev-vdW-DF2 search for a saddle and its ends in our DFT code, with the learned potential PET-MAD choosing the steps, 2 runs (126 atoms): 1,604 to 8,032 s each on 16 vCPUs (AMD EPYC, Intel Xeon).", "rev-vdW-DF2 relaxation of a slab in our DFT code (120 atoms): 125 s on 16 vCPUs (AMD EPYC).", "a run of our DFT code that needed more memory, 2 runs (120 to 126 atoms): 345 to 579 s each on 16 vCPUs (AMD EPYC).", "rev-vdW-DF2 single point on a slab in our DFT code, with a search for lower electronic states, 2 runs (120 to 126 atoms): 1,102 to 4,803 s each on 32 vCPUs (Intel Xeon).", "r²SCAN+rVV10 single point on a slab in our DFT code, with a search for lower electronic states, 2 runs (120 to 126 atoms): 473 to 994 s each on 16 vCPUs (AMD EPYC, Intel Xeon).", "optB88-vdW single point on a slab in our DFT code, with a search for lower electronic states, 2 runs (120 to 126 atoms): 164 to 323 s each on 16 vCPUs (AMD EPYC, Intel Xeon).", "RPBE single point on a slab in our DFT code, with a search for lower electronic states, 2 runs (120 to 126 atoms): 151 to 226 s each on 16 vCPUs (AMD EPYC, Intel Xeon).", "rev-vdW-DF2 single point on a slab in our DFT code, with a search for lower electronic states (120 atoms): 122 s on 16 vCPUs (AMD EPYC).", "searches for saddles and their ends with a learned potential, and not DFT (126 atoms): 28 s on one shared H100.", "rev-vdW-DF2 force constants of an adsorbate by finite differences in our DFT code (126 atoms): 3,902 s on 32 vCPUs (Intel Xeon)."]}